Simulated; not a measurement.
{"formula": "BaCa4Cu2N4", "space_group": "P4/ncc", "property": "spin–orbit splittings at the band edges", "method": {"name": "r²SCAN with spin–orbit coupling", "program": "dft", "known_error": "In our tests on 11 semiconductors with no atom heavier than tellurium, r²SCAN's split-off energies were typically 5% under the measured ones (in Carrier and Wei, arXiv:cond-mat/0403409), while its gaps are usually too narrow, and its spin splittings have had only one test against measurement (Sakano et al., arXiv:1205.3005)."}, "notes": ["The bands, and so the gap, were made self-consistent with spin–orbit coupling, with no atom moved.", "The crystal has an inversion, which with time reversal keeps every level twofold, so no band's spins are split.", "Coordinates of k are in the reciprocal axes of the conventional cell."], "caution": "The crystal's structure or ground state is in some doubt; see the notes after the results.", "structure": {"origin_choice": 2, "cell": {"a": 8.228, "c": 12.42}, "sites": [["Ba", "4c", 0.25, 0.25, 0.1555], ["Ca", "16g", 0.0839, 0.6306, 0.0877], ["Cu", "8f", 0.097, 0.903, 0.25], ["N", "16g", 0.0693, 0.6245, 0.8963]], "relaxed_in": "r²SCAN", "starting_structure": "a measured one from the Crystallography Open Database"}, "values": {"r²SCAN_gap_without_the_coupling_eV": 0.44, "r²SCAN_gap_with_the_coupling_eV": 0.44, "valence_top_at": "near k = (0.33, 0, 0)", "conduction_bottom_at": "Γ", "valence_spin_splitting_meV": 0, "valence_spin_splitting_coefficient_α_eV_Å": 0, "conduction_spin_splitting_meV": 0, "conduction_spin_splitting_coefficient_α_eV_Å": 0}, "ground_state": {"method": "r²SCAN", "program": "dft", "energy_above_hull_meV_per_atom": 0, "magnetic_order": "none"}, "notes_on_the_results": {"notes": ["Without the coupling, neither edge is a threefold level that lies clear of the other bands, so no split-off energy is given.", "The remaining notes are on the crystal's structure and ground state.", "In r²SCAN, a gap as narrow as this crystal's is often half the real one, or less."]}, "run_times": {"this_property": ["r²SCAN+SOC single point with band energies (44 atoms, 36 k-points, with a search for the band edges over many further k-points): 89 s on 16 vCPUs (AMD EPYC)."]}}